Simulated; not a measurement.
{"formula": "Zr2FeIr2CuAl2", "space_group": "P-4m2", "property": "plasma frequency and Fermi velocity", "method": {"name": "r²SCAN", "program": "The DFT code and BoltzTraP2 26.3.1", "known_error": "In our tests on 28 metals, its plasma frequencies missed the measured ones by 13% in the median and were mostly too high, most of all in the magnets Fe and FeSn, at 1.7 and 2.6 times the measured."}, "notes": ["BoltzTraP2 interpolated the bands from 224 irreducible k-points. The sums over the Fermi surface are at 300 K, without spin–orbit coupling. The plasma frequency is Drude's, unscreened. All electrons are taken to have one mean free path λ, which isn't calculated. Correlations that make electrons heavier are left out.", "These are the figures of the magnetic order that is given, and can change much with that order.", "The remaining notes are on the crystal's structure and ground state.", "r²SCAN puts the magnetic metals Cr, Fe and Co too low in energy beside many of their compounds, so one that has been made can seem unstable, most of all where that element is among its competing phases.", "r²SCAN can give a metal moments that are too large, or that the real one lacks, and can choose the wrong order."], "structure": {"cell": {"a": 4.429, "c": 6.278}, "sites": [["Zr", "2g", 0, 0.5, 0.2483], ["Fe", "1a", 0, 0, 0], ["Ir", "1b", 0.5, 0.5, 0], ["Ir", "1d", 0, 0, 0.5], ["Cu", "1c", 0.5, 0.5, 0.5], ["Al", "2g", 0, 0.5, 0.7537]], "relaxed_in": "r²SCAN", "starting_structure": "a calculated one from the Open Quantum Materials Database"}, "values": {"plasma_frequency_eV": 3.26, "rms_fermi_velocity_1e5_m_per_s": 3.41, "resistivity_times_mean_free_path_1e-16_ohm_m2": 17.5, "lowest_plasma_frequency_eV": 3.14, "highest_plasma_frequency_eV": 3.31, "resistivity_times_mean_free_path_along_best_axis_1e-16_ohm_m2": 16.6, "resistivity_times_mean_free_path_along_worst_axis_1e-16_ohm_m2": 19.5}, "ground_state": {"method": "r²SCAN", "program": "dft", "energy_above_hull_meV_per_atom": 77, "magnetic_order": "antiferromagnetic"}, "notes_on_the_results": {"notes": ["The plasma frequency is 3.31 eV in the ab plane and 3.14 along c, with a root mean square of 3.26. On their own k-mesh, these sums have 0.54 states per eV and atom at the Fermi level.", "The resistivity times λ is 16.6 × 10⁻¹⁶ Ω m² in the ab plane and 19.5 along c, with a harmonic mean of 17.5."]}, "run_times": {"this_property": ["r²SCAN single point with band energies, 5 runs (16 atoms, 400 k-points, spin-polarised): from 39 s (bands at 42 k-points) to 1.8 min (bands at 320 k-points) on 16 vCPUs (AMD EPYC), summing to 6.2 min.", "BoltzTraP2, band interpolation and Boltzmann transport, 3 runs (16 atoms, 12 bands): from 4 s (42 irreducible k-points) to 6 s (224 irreducible k-points) on 4 vCPUs (AMD EPYC), summing to 16 s.", "Together these used 99 vCPU-minutes."]}}